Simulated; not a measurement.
{"series": "Cr at charge +1 in amorphous films", "what_changes": "the film", "about": "These values are gathered from the members' own records, and the series may have further members that aren't given here. A pair of members is compared in the methods that have both. The methods disagree on it if two put it in opposite orders, each by more than any stated margin, and it's otherwise too close to tell if one is within that margin. Signs are counted likewise. A percentage is null where the mean size is within the margin. Agreement between methods doesn't show that they're right.", "quantities": [{"quantity": "the barrier to moving 10 Å from the lowest site, in eV", "methods_and_checks": ["Plane-wave PAW DFT, at Γ, as means over one to four periodic amorphous cells. The cells were quenched by a learned potential, or built by bond switching with an assumed chemistry and annealed by one, and then relaxed by DFT. r²SCAN found the structures. The other methods are single points at its lowest sites and its one or two highest tops, and may themselves prefer others. DD-PBE0 is PBE0 with 1/ε∞ of exact exchange. The guest is one added atom, and a charge is the whole cell's. The barriers missed their check, as singly charged ions' barriers in SiO₂ and As₂Se₃ were about a quarter too low, and most other films and charges are unchecked. Cells scatter by about 20%, and barriers over 2.8 eV are usually too high, as lower chains are missed."], "members": [{"member": "amorphous AlN", "note": "Some have doubts on their state or path.", "r²SCAN": 2.86, "r²SCAN+rVV10": 2.86, "PBEsol": 2.59, "HSE06": 2.82, "DD-PBE0": 2.82}, {"member": "amorphous GeO₂", "note": "r²SCAN's cells give 3.11 and 3.40. Some have doubts on their state or path.", "r²SCAN+rVV10": 3.23, "PBEsol": 3.29, "HSE06": 3.13, "DD-PBE0": 3.2}, {"member": "amorphous GeSe", "note": "Some have doubts on their state or path.", "r²SCAN": 1.91, "r²SCAN+rVV10": 1.9, "PBEsol": 1.92, "HSE06": 1.86, "DD-PBE0": 1.83}, {"member": "amorphous GeSe₂", "note": "Some have doubts on their state or path.", "r²SCAN": 2.21, "r²SCAN+rVV10": 2.21, "PBEsol": 2.38, "HSE06": 2.07, "DD-PBE0": 2.1}, {"member": "amorphous SiO₂", "note": "r²SCAN's cells give 0.47, 0.62, 0.71 and 0.68.", "DD-PBE0": 0.56}, {"member": "amorphous SiO₂ of low density", "note": "r²SCAN's cells give 0.65 and 0.81.", "r²SCAN": 0.73, "PBEsol": 0.77, "HSE06": 0.52, "DD-PBE0": 0.45}, {"member": "amorphous SiO₂ of ordinary density, built by bond switching", "note": "r²SCAN's cells give 0.66 and 0.68.", "r²SCAN": 0.67, "r²SCAN+rVV10": 0.7, "PBEsol": 0.73, "HSE06": 0.55, "DD-PBE0": 0.53}, {"member": "amorphous SiO₂ with one OH group to six Si", "note": "r²SCAN's cells give 1.80, 0.87 and 0.78. Some have doubts on their state or path.", "r²SCAN": 1.15, "r²SCAN+rVV10": 1.17, "DD-PBE0": 0.93}, {"member": "amorphous SiOₓ with x = 1.5", "note": "r²SCAN's cells give 0.91 and 0.65.", "PBEsol": 0.84, "DD-PBE0": 0.73}, {"member": "amorphous SiOₓ with x = 1.75", "note": "r²SCAN's cells give 0.88 and 0.78.", "r²SCAN+rVV10": 0.84, "PBEsol": 0.92, "HSE06": 0.76}, {"member": "amorphous sp²-bonded BN", "note": "Some have doubts on their state or path.", "r²SCAN": 2.24, "r²SCAN+rVV10": 2.25, "PBEsol": 2.05, "HSE06": 2.09, "DD-PBE0": 2.09}, {"member": "borophosphosilicate glass with three B and two P to 14 Si", "r²SCAN": 1.67, "r²SCAN+rVV10": 1.67, "PBEsol": 1.65, "HSE06": 1.64, "DD-PBE0": 1.77}, {"member": "borosilicate glass with four B to 15 Si", "note": "r²SCAN's cells give 0.75 and 0.74."}, {"member": "densified amorphous SiO₂", "note": "r²SCAN's cells give 0.85 and 0.51.", "PBEsol": 0.61, "DD-PBE0": 0.61}, {"member": "fluorosilicate glass (SiOF) with 7% F", "note": "r²SCAN's cells give 0.58, 0.48 and 0.51.", "r²SCAN": 0.53, "r²SCAN+rVV10": 0.53, "PBEsol": 0.54, "HSE06": 0.5}, {"member": "hydrogenated amorphous silicon, with 10% H", "note": "Some have doubts on their state or path.", "r²SCAN": 1.13, "r²SCAN+rVV10": 1.13, "DD-PBE0": 1.04}, {"member": "organosilicate glass (SiCOH) with CH₂ as a quarter of its bridges", "r²SCAN+rVV10": 0.92, "PBEsol": 0.89, "DD-PBE0": 0.86}, {"member": "organosilicate glass (SiCOH) with one methyl group to each Si", "note": "Some have doubts on their state or path."}, {"member": "organosilicate glass (SiCOH) with one methyl group to three Si", "note": "r²SCAN's cells give 0.75, 0.78 and 0.66.", "r²SCAN": 0.73, "PBEsol": 0.73, "HSE06": 0.7}, {"member": "organosilicate glass (SiCOH) with two methyl groups to three Si", "note": "r²SCAN's cells give 0.90, 0.66, 0.83 and 1.10.", "DD-PBE0": 0.82}, {"member": "phosphosilicate glass with one P to eight Si", "r²SCAN": 1.12, "r²SCAN+rVV10": 1.13, "PBEsol": 1.07, "HSE06": 1.08}, {"member": "porous organosilicate glass (SiCOH) with two methyl groups to three Si", "note": "r²SCAN's cells give 0.80, 0.98 and 0.96.", "r²SCAN+rVV10": 0.92, "DD-PBE0": 0.84}]}]}